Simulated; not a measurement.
{"material": "amorphous SiO₂/largely crystalline HfO₂ with an oxide layer of 75% Y and 25% La", "family": "dipole layers between amorphous silica and largely crystalline hafnia", "design": {"dopant": "Y", "codopant": "La", "share": 25}, "added_cations_1e14_per_cm2": {"La": 1.81, "Y": 5.44}, "method": "Learned potentials made this structure. NEP89 quenched the two films, and PET-MAD relaxed them, and then, with every mass set to 25 u, melted the middle of the stack at 5000 K, held it at 3200 K for 4.5 ps, cooled it to 1400 K in 9 ps and then to 100 K, and relaxed it. r²SCAN at 500 eV (PAW, Γ point, dipole correction) then relaxed it for up to 12 steps, towards 0.12 eV/Å. Atoms tagged 0 stayed where the potentials put them, and those tagged 2 moved as one body. The undoped stacks' and crystalline oxides' values were calculated beforehand in the DFT code, with the same PAW files. A threshold shift is the vacuum step of a blank, which is the same stack with a layer of HfO₂, less this stack's.", "check_against_measurements": "This method missed its check: for six elements, differences between mean shifts were 0.32 V off, where 0.25 was allowed and predicting no change gives 0.44. That supports a large change's direction, and not its size. The other quantities are unchecked. Measured with Y alone, in other stacks: −0.14 V for 0.1 nm of its oxide, and −0.22 V for 0.7 nm (Zheng et al., IEEE Transactions on Electron Devices, 2022).", "limits": "There is no silicon channel, gate metal or fixed charge, and the layer was put at the interface by hand. The potentials have no explicit long-range electrostatics. PET-MAD's energies favour large dipoles more than r²SCAN's do, so it probably exaggerates differences between layers. The slab's free faces can set its gap. The melt's height is fixed by an assumed volume for each oxide, which the added thickness mostly repeats.", "note": "This is one small glass. Its step scatters from glass to glass by 0.6 to 1.2 V, depending on the layer, so only the mean of many is a prediction. A state's shares are as the DFT code divides it among the atoms, and another division would give other shares.", "zero_of_the_shifts": "The blank only adds HfO₂ to HfO₂, which should shift nothing, yet its vacuum step lies 0.26 ± 0.05 V from that of the stack with no layer, for an unknown cause. So the zero of these shifts is unsure by about that much, and those from the blank were mostly more negative than the measured ones.", "threshold_shift_of_all_cells_V": {"mean": -0.357, "standard_error": 0.072, "cells": 128, "mean_from_the_stack_with_no_layer": -0.092}, "r2SCAN": {"vacuum_step_hafnia_less_silica_eV": -1.917, "slab_gap_eV": 3.821, "highest_filled_state_shares": {"O": 0.95, "Si": 0.03, "Hf": 0.0, "Y": 0.01, "La": 0.01}, "lowest_empty_state_shares": {"O": 0.4, "Si": 0.0, "Hf": 0.59, "Y": 0.0, "La": 0.0}, "threshold_shift_V": 0.059, "largest_force_left_eV_per_angstrom": 0.067, "dopants": {"La": {"effective_coordination_number": 4.86, "oxygen_bond_angstrom": 2.413, "share_of_its_oxygens_on_Si": 0.4, "share_of_its_oxygens_on_Hf": 0.6}, "Y": {"effective_coordination_number": 5.04, "oxygen_bond_angstrom": 2.249, "share_of_its_oxygens_on_Si": 0.56, "share_of_its_oxygens_on_Hf": 0.52}}, "Si_O_Si_bridges": 41, "oxygens_on_one_Si": 14, "O_O_bonds": 0}, "structure_from_the_learned_potentials": {"cell_angstrom": [10.5, 10.5, 30.0], "elements": "O O Si O Si O O O O O Si Si O O O O O O O Si O O Si O O O O O Si O O O O Si O Si O Si O O Si O O O Si O O O Si O Si Si Si Si Si O O O O O O O O O Si Si Si Si O Si O Si Hf O O O Hf Hf O O O O O O Hf Hf O O O O O O O O O O O O O O O Hf Hf O O Hf Hf O O Hf Hf O O O Hf O O Hf Hf Hf O Hf O O O O O Hf O O Hf Hf O Hf O O O O Hf Hf O O Hf Hf O O O Y La O O Y La Y Y O O Y O O O O O Y", "tags": "00010011011110000011101100110101000001010110010010111111110011111000000011221221212122212111122122222211211112222122112211212112221121111212111211111111111111111111", "positions_angstrom": [[3.497, 2.172, 6.589], [4.709, 10.22, 8.916], [0.591, 2.062, 8.951], [7.492, 2.58, 9.782], [2.102, 1.363, 6.599], [1.678, 7.81, 5.491], [0.867, 2.212, 10.526], [3.066, 3.313, 11.888], [9.574, 1.588, 8.607], [8.575, 0.258, 10.749], [6.876, 4.048, 10.112], [8.204, 5.017, 12.743], [5.481, 3.914, 10.964], [1.025, 2.388, 5.934], [9.637, 4.157, 6.682], [4.038, 8.484, 6.143], [7.383, 0.137, 8.558], [5.687, 0.768, 6.749], [4.799, 7.612, 11.131], [4.068, 4.539, 11.456], [10.215, 6.284, 10.723], [10.448, 8.305, 9.224], [4.575, 1.001, 9.906], [7.904, 4.79, 11.13], [1.365, 6.654, 7.872], [8.922, 6.267, 8.303], [8.178, 8.028, 10.306], [2.31, 7.821, 10.19], [2.509, 8.99, 6.249], [9.641, 8.87, 12.366], [2.26, 10.498, 5.724], [4.864, 10.411, 13.517], [4.19, 7.248, 8.52], [8.236, 1.189, 9.426], [9.948, 6.637, 5.956], [6.011, 10.142, 7.89], [7.526, 5.428, 6.262], [3.777, 7.072, 10.059], [5.747, 3.474, 6.664], [6.957, 9.318, 12.279], [4.978, 2.168, 7.204], [6.986, 5.836, 13.384], [8.42, 3.529, 13.433], [4.911, 2.234, 8.847], [9.001, 5.64, 6.811], [9.996, 10.379, 18.713], [5.216, 6.1, 6.624], [1.629, 1.094, 8.148], [2.136, 1.974, 11.508], [0.963, 3.523, 8.311], [5.87, 8.987, 17.102], [9.396, 7.11, 9.635], [6.132, 0.226, 12.539], [4.058, 9.796, 14.838], [8.43, 9.242, 11.389], [3.432, 5.491, 10.334], [1.605, 1.425, 12.883], [3.143, 1.052, 10.618], [6.573, 4.87, 8.717], [2.074, 9.091, 7.802], [7.09, 1.264, 13.29], [5.639, 0.861, 11.133], [8.812, 1.69, 15.318], [4.091, 8.177, 14.582], [7.72, 2.364, 14.308], [6.244, 4.941, 7.11], [4.938, 7.596, 7.152], [1.471, 7.997, 8.797], [6.199, 8.6, 7.424], [1.042, 6.544, 6.273], [1.518, 5.007, 5.989], [0.704, 3.779, 6.709], [9.896, 9.157, 20.384], [4.569, 5.194, 20.886], [6.346, 6.521, 22.694], [9.846, 3.998, 22.504], [6.486, 3.68, 20.416], [8.096, 5.406, 22.986], [8.091, 9.285, 24.44], [5.035, 7.608, 17.309], [6.346, 3.997, 22.502], [1.213, 5.14, 20.67], [2.845, 6.52, 22.695], [9.824, 6.927, 17.491], [4.595, 5.407, 22.986], [1.094, 0.158, 22.972], [8.099, 6.846, 24.506], [6.653, 7.377, 19.388], [9.845, 1.278, 22.686], [2.752, 10.296, 18.729], [8.13, 2.56, 20.275], [8.028, 5.146, 20.795], [4.776, 2.64, 20.363], [4.593, 9.286, 24.443], [4.595, 6.845, 24.509], [2.747, 2.416, 18.882], [6.342, 9.249, 22.49], [4.594, 4.032, 24.455], [9.846, 6.524, 22.684], [4.593, 1.59, 24.5], [9.846, 9.252, 22.488], [6.346, 7.996, 24.076], [4.644, 6.446, 19.124], [2.703, 7.306, 18.54], [2.845, 9.247, 22.489], [8.166, 6.132, 18.666], [9.735, 3.711, 20.468], [0.795, 2.512, 20.339], [1.278, 6.814, 14.67], [1.094, 5.406, 22.984], [9.846, 7.994, 24.071], [1.096, 4.032, 24.456], [1.095, 1.59, 24.502], [4.253, 5.286, 12.894], [2.845, 7.995, 24.077], [2.844, 1.273, 22.684], [9.351, 7.354, 19.826], [2.476, 3.526, 17.144], [9.845, 2.74, 24.084], [6.345, 2.739, 24.082], [9.787, 4.788, 18.825], [1.176, 1.062, 18.999], [8.094, 4.032, 24.458], [6.18, 4.921, 18.78], [2.843, 3.996, 22.501], [4.618, 10.381, 20.796], [4.286, 2.671, 16.751], [4.593, 0.157, 22.97], [1.09, 6.845, 24.506], [6.345, 1.273, 22.688], [6.099, 3.954, 16.898], [3.002, 3.809, 20.387], [8.095, 1.59, 24.504], [2.802, 9.023, 20.286], [1.127, 10.401, 20.839], [6.407, 3.046, 15.047], [4.446, 7.864, 20.522], [1.094, 9.285, 24.442], [0.766, 6.423, 18.984], [8.095, 0.16, 22.971], [8.022, 9.979, 20.756], [1.123, 7.938, 20.378], [6.196, 9.076, 20.418], [2.845, 2.739, 24.08], [4.964, 10.05, 16.199], [7.765, 5.139, 16.8], [6.607, 2.317, 17.974], [0.454, 7.187, 12.515], [10.036, 5.557, 15.697], [9.554, 5.754, 13.277], [5.995, 9.923, 18.509], [4.144, 3.58, 14.391], [8.159, 0.594, 17.442], [5.493, 7.256, 13.058], [4.611, 1.24, 18.603], [2.132, 3.27, 15.11], [1.459, 5.321, 17.131], [2.962, 6.848, 16.138], [7.385, 9.063, 16.594], [2.622, 10.435, 15.092], [3.428, 4.781, 18.672], [0.939, 1.996, 17.153], [4.365, 5.08, 15.945], [1.038, 1.388, 14.914]]}, "structure_after_r2SCAN": {"cell_angstrom": [10.5, 10.5, 30.0], "elements": "O O Si O Si O O O O O Si Si O O O O O O O Si O O Si O O O O O Si O O O O Si O Si O Si O O Si O O O Si O O O Si O Si Si Si Si Si O O O O O O O O O Si Si Si Si O Si O Si Hf O O O Hf Hf O O O O O O Hf Hf O O O O O O O O O O O O O O O Hf Hf O O Hf Hf O O Hf Hf O O O Hf O O Hf Hf Hf O Hf O O O O O Hf O O Hf Hf O Hf O O O O Hf Hf O O Hf Hf O O O Y La O O Y La Y Y O O Y O O O O O Y", "tags": "00010011011110000011101100110101000001010110010010111111110011111000000011221221212122212111122122222211211112222122112211212112221121111212111211111111111111111111", "positions_angstrom": [[3.497, 2.172, 6.589], [4.709, 10.22, 8.916], [0.591, 2.062, 8.951], [7.498, 2.575, 9.776], [2.102, 1.363, 6.599], [1.678, 7.81, 5.491], [0.87, 2.225, 10.519], [3.123, 3.254, 11.82], [9.574, 1.588, 8.607], [8.576, 0.245, 10.733], [6.898, 4.044, 10.086], [8.274, 5.03, 12.64], [5.521, 3.903, 10.954], [1.025, 2.388, 5.934], [9.637, 4.157, 6.682], [4.038, 8.484, 6.143], [7.383, 0.137, 8.558], [5.687, 0.768, 6.749], [4.797, 7.58, 11.122], [4.095, 4.52, 11.399], [10.263, 6.262, 10.661], [10.448, 8.305, 9.224], [4.579, 0.998, 9.886], [7.954, 4.813, 11.043], [1.365, 6.654, 7.872], [8.922, 6.267, 8.303], [8.182, 8.002, 10.309], [2.31, 7.794, 10.19], [2.509, 8.99, 6.249], [9.642, 8.888, 12.345], [2.26, 10.498, 5.724], [4.887, 10.626, 13.501], [4.19, 7.248, 8.52], [8.236, 1.189, 9.426], [9.948, 6.637, 5.956], [6.011, 10.142, 7.89], [7.526, 5.428, 6.262], [3.777, 7.047, 10.048], [5.747, 3.474, 6.664], [6.927, 9.301, 12.24], [4.978, 2.168, 7.204], [7.042, 5.783, 13.317], [8.56, 3.542, 13.314], [4.911, 2.234, 8.847], [9.001, 5.64, 6.811], [10.059, 10.23, 18.377], [5.216, 6.1, 6.624], [1.629, 1.094, 8.148], [2.16, 1.94, 11.446], [0.963, 3.523, 8.311], [5.935, 8.985, 16.805], [9.404, 7.1, 9.624], [6.168, 0.246, 12.487], [4.024, 9.868, 14.71], [8.419, 9.234, 11.375], [3.454, 5.455, 10.272], [1.657, 1.346, 12.802], [3.135, 0.999, 10.563], [6.573, 4.87, 8.717], [2.074, 9.091, 7.802], [7.268, 1.231, 13.102], [5.649, 0.886, 11.099], [8.92, 1.695, 15.142], [4.121, 8.264, 14.405], [7.823, 2.35, 14.121], [6.244, 4.941, 7.11], [4.938, 7.596, 7.152], [1.471, 7.997, 8.797], [6.199, 8.6, 7.424], [1.042, 6.544, 6.273], [1.518, 5.007, 5.989], [0.704, 3.779, 6.709], [9.96, 8.998, 20.043], [4.633, 5.051, 20.542], [6.414, 6.336, 22.338], [9.914, 3.813, 22.148], [6.572, 3.466, 19.99], [8.164, 5.221, 22.63], [8.159, 9.1, 24.084], [5.148, 7.58, 17.009], [6.414, 3.812, 22.146], [1.264, 4.978, 20.334], [2.913, 6.335, 22.339], [9.877, 6.837, 17.225], [4.663, 5.222, 22.63], [1.162, -0.027, 22.616], [8.167, 6.661, 24.15], [6.745, 7.277, 19.062], [9.913, 1.092, 22.33], [2.802, 10.156, 18.387], [8.252, 2.368, 19.83], [8.093, 4.938, 20.434], [4.836, 2.486, 20.03], [4.661, 9.101, 24.087], [4.663, 6.66, 24.153], [2.796, 2.272, 18.568], [6.41, 9.064, 22.134], [4.662, 3.847, 24.099], [9.914, 6.338, 22.328], [4.661, 1.405, 24.144], [9.914, 9.067, 22.132], [6.414, 7.81, 23.72], [4.73, 6.339, 18.815], [2.82, 7.202, 18.259], [2.913, 9.062, 22.133], [8.236, 5.998, 18.382], [9.826, 3.555, 20.111], [0.861, 2.339, 20.049], [1.367, 6.788, 14.461], [1.162, 5.221, 22.628], [9.914, 7.809, 23.715], [1.164, 3.847, 24.1], [1.163, 1.404, 24.146], [4.259, 5.242, 12.84], [2.913, 7.81, 23.721], [2.912, 1.088, 22.328], [9.418, 7.175, 19.567], [2.453, 3.438, 16.89], [9.913, 2.554, 23.728], [6.413, 2.554, 23.726], [9.875, 4.636, 18.466], [1.232, 0.903, 18.704], [8.162, 3.847, 24.102], [6.25, 4.845, 18.474], [2.911, 3.811, 22.145], [4.663, 10.225, 20.45], [4.241, 2.596, 16.366], [4.661, -0.028, 22.614], [1.158, 6.66, 24.15], [6.413, 1.088, 22.332], [6.102, 3.975, 16.574], [3.111, 3.655, 20.059], [8.163, 1.405, 24.148], [2.887, 8.866, 19.93], [1.194, 10.237, 20.495], [6.471, 2.962, 14.818], [4.544, 7.724, 20.221], [1.162, 9.1, 24.086], [0.83, 6.287, 18.685], [8.163, -0.025, 22.615], [8.103, 9.846, 20.429], [1.192, 7.801, 20.046], [6.268, 8.956, 20.087], [2.913, 2.554, 23.724], [4.893, 10.089, 16.107], [7.819, 5.051, 16.502], [6.547, 2.322, 17.753], [0.532, 7.247, 12.396], [10.107, 5.441, 15.45], [9.599, 5.812, 13.142], [6.132, 9.868, 18.23], [4.093, 3.387, 14.187], [8.206, 0.633, 17.261], [5.535, 7.181, 13.022], [4.626, 1.111, 18.192], [2.039, 3.263, 14.887], [1.538, 5.274, 16.875], [3.033, 6.795, 15.874], [7.384, 9.177, 16.168], [2.565, 10.436, 14.972], [3.515, 4.647, 18.347], [0.892, 1.953, 16.935], [4.483, 5.039, 15.674], [0.912, 1.336, 14.753]]}, "run_times": ["melt and quench of 2 cells with the learned potential PET-MAD, 64 runs (164 atoms): 2,254 to 5,238 s each on 4 vCPUs (AMD EPYC, Intel Xeon).", "r²SCAN relaxation, 128 runs (164 atoms): 128 to 759 s each on 16 vCPUs (AMD EPYC, Intel Xeon).", "HSE06 single point, 4 runs (164 atoms): 476 to 512 s each on 16 vCPUs (AMD EPYC)."]}